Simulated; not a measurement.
{"formula": "Ga2Te5", "space_group": "C2/m", "property": "relaxed structure and formation energy", "method": {"name": "r²SCAN+rVV10", "program": "dft", "known_error": "On layered crystals in our tests, it missed measured formation enthalpies by 0.08 eV per atom and volumes by 1.9% on average. Its competing phases and elements may have used any of our builds. Put on one zero, their energies agreed within 0.13 meV per atom in nine of ten, but about one magnetic run in fifty ended in another state."}, "notes": ["A learned potential took the relaxation's first steps, and DFT finished it. No distortion of lower symmetry was looked for, except any that an order of spins or orbitals brings, so the crystal may be unstable against one.", "The values with spin–orbit coupling rest on a further run, with no atom moved. All the others leave it out.", "The hull is built from a list of measured and predicted phases of these elements, in the same method. Most of those were relaxed by a learned potential and then loosely by DFT, which in a few left the potential's cell as it was.", "A label such as Te1 counts that element's sites, in the structure's order.", "The formation energy is relative to α-Ga and trigonal Te.", "Without spin–orbit coupling, a narrow gap in r²SCAN+rVV10 of a compound of Sb, Te, Hg or Tl can be too wide as well as too narrow."], "caution": "Some of these results are doubtful; see the notes after them.", "structure": {"cell": {"a": 13.363, "b": 4.172, "c": 9.955, "beta": 126.14}, "sites": [["Ga", "4i", 0.3773, 0, 0.5954], ["Te", "2a", 0, 0, 0], ["Te", "4i", 0.1819, 0, 0.6084], ["Te", "4i", 0.4085, 0, 0.1226]], "relaxed_in": "r²SCAN+rVV10", "before_relaxation": {"source": "a calculated one from the Alexandria database", "space_group": "C2/m", "cell": {"a": 14.1, "b": 4.213, "c": 10.467, "beta": 127.6}, "sites": [["Ga", "4i", 0.3744, 0, 0.599], ["Te", "2a", 0, 0, 0], ["Te", "4i", 0.1819, 0, 0.5998], ["Te", "4i", 0.4162, 0, 0.1197]]}}, "values": {"formation_energy_eV_per_atom": -0.281, "energy_above_hull_meV_per_atom": 7, "cohesive_energy_eV_per_atom": 2.94, "band_gap_eV": 0.53, "gap_is_direct": false, "least_direct_gap_eV": 0.88, "density_g_per_cm3": 5.76, "volume_Å3_per_atom": 32.01, "magnetic_order": "none", "formation_energy_with_spin_orbit_eV_per_atom": -0.274, "band_gap_with_spin_orbit_eV": 0.52, "least_direct_gap_with_spin_orbit_eV": 0.79, "dimensions_of_bonding": 2, "is_polar": false, "nearest_neighbours_Å": {"Ga–Te": 2.57, "Te–Te": 3.02}, "neighbours": {"Ga": "4 Te (1 at 2.57, 2 at 2.68 and 1 at 2.69 Å) [GaTe₄ tetrahedron, angles 100 to 118°]", "Te1": "4 Te at 3.02 Å", "Te2": "3 Ga (2 at 2.68 and 1 at 2.69 Å)", "Te3": "1 Ga at 2.57 Å and 2 Te at 3.02 Å"}, "shortest_distances_of_other_pairs_Å": {"Ga–Ga": 3.45}, "lowest_mixture_of_other_formulas": [{"formula": "Ga2Te3", "space_group": "Cc", "share_of_atoms": 0.714, "formation_energy_eV_per_atom": -0.382, "structure_is_from": "the Materials Project"}, {"formula": "Te", "share_of_atoms": 0.286}], "energy_above_that_mixture_meV_per_atom": -8}, "measured": ["Measured on Ga2Te5 (tetragonal, I4/m): density 5.85 g/cm³ (single crystal, directly measured density).", "Measured on Ga2Te5 (tetragonal, I4/m): density 5.85 g/cm³.", "Measured on Ga2Te5 (I4/m): smallest direct gap 1.36 eV (film, optical absorption corrected for scattering)."], "notes_on_the_results": {"notes": ["With a gap as narrow as this crystal's, r²SCAN+rVV10 can put the wrong valley lowest, as it does in Ge.", "Through its 4 Te, Ga shares edges with 2 Ga, and corners with 2 Ga (Ga–Te–Ga 102°).", "The strongest bonds, judged by their lengths, form layers, and the shortest contact between those is Te–Te at 3.99 Å.", "The crystal lies 7 meV per atom above another structure of this formula, one from the Materials Project in space group I4/m. That structure has a formation energy of −0.288 eV per atom and 31.5 Å³ per atom, and is listed with 7 atoms in its primitive cell. On its own mesh of k-points, that structure's gap is 1.3 eV in r²SCAN+rVV10. The Materials Project or the COD lists a sample in that space group.", "No moments survive from a start with parallel spins.", "The band gap is indirect, from a point near k = (0.07, 0.18, −0.02) to the zone-boundary point k = (1, 0, −0.5). The least direct gap lies at a point near k = (0.9, 0, −0.19). Here k is in the reciprocal axes of the conventional cell."]}, "run_times": {"relaxation_and_ground_state": ["The learned potential PET-MAD, first guess at the structure, which DFT may not use (7 atoms): 11 s on 4 vCPUs (AMD EPYC).", "r²SCAN+rVV10 single point, 2 runs (7 atoms): 4 s (60 k-points) and 7 s (48 k-points, spin-polarised) on 4 vCPUs (AMD EPYC).", "r²SCAN+rVV10 relaxation, 2 runs (7 atoms): 9 s (180 k-points, 4 steps) and 11 s (108 k-points, 8 steps) on 16 vCPUs (AMD EPYC).", "r²SCAN+rVV10 single point with band energies, 2 runs (7 atoms, 108 k-points): 6 s (bands at 60 k-points) and 10 s (bands at 170 k-points) on 16 vCPUs (AMD EPYC).", "r²SCAN+rVV10 single point with band energies (7 atoms, 108 k-points, bands at 35 k-points): 12 s on 4 vCPUs (AMD EPYC).", "r²SCAN+rVV10+SOC single point with band energies (7 atoms, 60 k-points, bands at 12 k-points): 8 s on 16 vCPUs (AMD EPYC).", "Together these used 14 vCPU-minutes."]}}